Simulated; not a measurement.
{"formula": "LaCuAs2", "space_group": "Fmm2", "property": "electric field gradients and quadrupole couplings", "method": {"name": "r²SCAN", "program": "our DFT code", "known_error": "In our tests on 74 crystals, 83 quadrupole couplings of various elements lay typically 10% from the measured ones, and within 25% four times in five, though small ones can be far off."}, "notes": ["The gradients are for atoms at rest. Vzz is the tensor's principal value of largest size. A coupling is the size of eQVzz/h, for the isotope's tabulated quadrupole moment Q (Stone, IAEA, INDC(NDS)-0833, 2021). A site's number counts its element's sites in the structure's order."], "caution": "Some of these results are doubtful; see the notes after them.", "structure": {"cell": {"a": 5.695, "b": 20.676, "c": 5.697}, "sites": [["La", "8c", 0, 0.1203, 0], ["Cu", "8b", 0.25, 0.25, 0.249], ["As", "8c", 0, 0.1788, 0.4994], ["As", "8d", 0.2207, 0, 0.2684]], "relaxed_in": "r²SCAN", "starting_structure": "a guess, made by putting other elements into another crystal's structure, and relaxing or resizing it with learned potentials"}, "values": {"sites": {"La": {"Vzz_1e21_V_per_m2": 2.07, "asymmetry": 0.21, "isotope": "139La", "quadrupole_coupling_size_MHz": 10.3, "highest_NQR_line_MHz": 2.2}, "Cu": {"Vzz_1e21_V_per_m2": 0.73, "asymmetry": 0.05, "Vzz_axis": "along b", "isotope": "63Cu", "quadrupole_coupling_size_MHz": 3.9, "highest_NQR_line_MHz": 1.95}, "As1": {"Vzz_1e21_V_per_m2": 1.74, "asymmetry": 0.09, "isotope": "75As", "quadrupole_coupling_size_MHz": 13.1, "highest_NQR_line_MHz": 6.55}, "As2": {"Vzz_1e21_V_per_m2": -31.8, "asymmetry": 0.18, "isotope": "75As", "quadrupole_coupling_size_MHz": 239, "highest_NQR_line_MHz": 120}}}, "ground_state": {"method": "r²SCAN", "program": "our DFT code", "energy_above_hull_meV_per_atom": 0, "magnetic_order": "none"}, "notes_on_the_results": {"notes": ["Among the atoms of Cu, Vzz lies along 2 different directions.", "By Löwdin's projections, Cu's d orbitals hold 9.74 electrons, and dxy + dx²−y² − (dxz + dyz)/2 − dz² is +0.03, with z along the axis of Vzz. These counts move charge from anions to cations, so they compare only between sites with like neighbours, and to about 0.03 electron. A positive imbalance makes Vzz more positive, but uneven p orbitals, which aren't counted, often outweigh it.", "At La, As1 and As2, a coarser mesh of k-points may change the gradient by up to a quarter, or by 0.04 × 10²¹ V/m² where it is small.", "The remaining notes are on the crystal's structure and ground state.", "An estimate puts this formula's other structure higher. It rests on a stored DFT result in VASP's r²SCAN, shifted by a fit to the scale of our DFT code's r²SCAN. Only the shift depends on a structure that a learned potential relaxed."]}, "run_times": {"this_property": ["Our DFT code, r²SCAN single point with electric field gradients, 2 runs (8 atoms): 30 s (1,152 k-points) and 44 s (2,376 k-points) on 16 vCPUs (AMD EPYC).", "Our DFT code, r²SCAN single point (8 atoms, 576 k-points): 50 s on 4 vCPUs (AMD EPYC).", "Together these used 23 vCPU-minutes."]}}